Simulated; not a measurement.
{"formula": "As2TeSeI2", "space_group": "Pm", "property": "orbital make-up of the electronic states", "method": {"name": "r²SCAN+rVV10, with Löwdin's projections of the states", "program": "our DFT code", "known_error": "In our tests on 61 crystals, our DFT code and VASP agreed within 0.05 eV on a centre and 1 point on a share nine times in ten, but another choice of orbitals often changes a share by 10 to 60% of itself, and typically moves a centre by 0.1 eV, or by 0.3 for an early metal's d and 0.7 for a metal's p."}, "notes": ["Our DFT code projects the states on free atoms' orbitals, made orthogonal by Löwdin's method, and our own script averages over energy, so counts and shares are approximate.", "A shell's centre is the mean energy of the middle 80% of its filled states, over all its element's atoms, and its marks are the means around their 10% and 90% points. Its count includes its share of the bonds, so a formally empty shell has one too.", "Energies are from the valence-band top, and states are counted down to −17 eV. A shell may have gaps between its marks, so its centre is a mean and needn't be a level. Weight in a distant band can pull a mark far out, and the centre too.", "The shares of the highest filled and the lowest empty state are means over any states that are degenerate with them. Those within 0.3 eV can differ, since a flatter band nearby can outweigh that state.", "The rest of the states lies in shells that aren't named, such as most elements' outer s, or in no orbital, as between the atoms.", "These states are calculated without spin–orbit coupling, which would split I 5p, Se 4p and Te 5p.", "The remaining notes are on the crystal's structure and ground state.", "The gap in r²SCAN+rVV10 is typically 20 to 30% too narrow, by our tests.", "With spin–orbit coupling a gap in r²SCAN+rVV10 is usually too narrow, so it needn't be nearer the real one than the gap without."], "values": {"filled_shells": {"As 4s": {"electrons_per_atom": 1.9, "centre_eV": -10.13, "lower_mark_eV": -14.0, "upper_mark_eV": -2.3}, "As 4p": {"electrons_per_atom": 2.8, "centre_eV": null, "lower_mark_eV": null, "upper_mark_eV": -1.9}, "Te 5s": {"electrons_per_atom": 1.9, "centre_eV": -10.69, "lower_mark_eV": -12.7, "upper_mark_eV": -6.5}, "Te 5p": {"electrons_per_atom": 4.0, "centre_eV": -2.39, "lower_mark_eV": null, "upper_mark_eV": -0.5}, "Se 4p": {"electrons_per_atom": 4.2, "centre_eV": -2.75, "lower_mark_eV": null, "upper_mark_eV": -0.8}, "I 5p": {"electrons_per_atom": 5.2, "centre_eV": -2.02, "lower_mark_eV": -4.2, "upper_mark_eV": -0.7}}, "shares_within_0.3_eV_of_the_valence_band_top_percent": {"I 5p": 36, "Te 5p": 31, "Se 4p": 15, "As 4s": 12, "As 4p": 4, "the rest": 2}, "shares_within_0.3_eV_of_the_conduction_band_bottom_percent": {"As 4p": 59, "I 5p": 23, "Te 5p": 5, "Se 4p": 4, "Te 5s": 1, "the rest": 9}, "shares_of_the_highest_filled_state_percent": {"Te 5p": 36, "I 5p": 28, "Se 4p": 20, "As 4s": 13, "As 4p": 2, "the rest": 1}, "shares_of_the_lowest_empty_state_percent": {"As 4p": 65, "I 5p": 19, "Te 5p": 3, "Se 4p": 3, "Te 5s": 1, "the rest": 9}}, "structure": {"cell": {"a": 6.989, "b": 3.975, "c": 6.822, "beta": 91.26}, "sites": [["As", "1a", 0, 0, 0], ["As", "1b", 0.441, 0.5, 1.0039], ["Te", "1a", 0.3048, 0, 0.25], ["Se", "1b", 0.1421, 0.5, 0.7942], ["I", "1a", 0.6221, 0, 0.7273], ["I", "1b", 0.8211, 0.5, 0.2696]], "relaxed_in": "r²SCAN+rVV10", "starting_structure": "a calculated one from the Open Quantum Materials Database"}, "ground_state": {"method": "r²SCAN+rVV10", "program": "our DFT code", "energy_above_hull_meV_per_atom": 10, "magnetic_order": "none"}, "notes_on_the_results": {"notes": ["Part of As 4p lies far down, among the s bands, which pull its lower mark down to −9.7 eV, and can pull its centre too, which comes out at −3.99 eV, so neither is given as a value.", "Part of Te 5p lies far down, among the s bands, which pull its lower mark down to −6.3 eV, so that isn't given as a value.", "Part of Se 4p lies far down, among the s bands, which pull its lower mark down to −6.4 eV, so that isn't given as a value."]}, "run_times": {"this_property": ["Our DFT code, r²SCAN+rVV10 single point with density of states (6 atoms, 112 k-points, 896-point k-mesh for the density of states): 55 s on 16 vCPUs (Intel Xeon)."]}}